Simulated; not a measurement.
{"formula": "V2MoO8", "space_group": "Cmm2", "property": "relaxed structure and formation energy", "method": {"name": "r²SCAN+rVV10", "program": "dft", "known_error": "On layered crystals in our tests, it missed measured formation enthalpies by 0.08 eV per atom and volumes by 1.9% on average. Its competing phases and elements may have used one too. Put on one zero, their energies agreed within 0.13 meV per atom in nine of ten, but about one magnetic run in fifty ended in another state."}, "notes": ["A learned potential took the relaxation's first steps, and DFT finished it. No distortion of lower symmetry was looked for, except any that an order of spins or orbitals brings, so the crystal may be unstable against one.", "The hull is built from a list of measured and predicted phases of these elements, in the same method. Most of those were relaxed by a learned potential and then loosely by DFT, which in a few left the potential's cell as it was.", "In our tests the cohesive energies of 22 transition metals missed by 0.4 eV per atom on average, and a compound carries its elements' errors in proportion.", "A label such as O1 counts that element's sites, in the structure's order.", "The formation energy is relative to bcc V, bcc Mo and O₂ molecules.", "A real form can lie above another if it is made at high pressure or temperature. DFT can also misrank two forms, as r²SCAN puts rutile above anatase, and hcp Co above bcc.", "The gap in r²SCAN+rVV10 is typically 20 to 30% too narrow, by our tests."], "structure": {"cell": {"a": 3.641, "b": 19.144, "c": 4.062}, "sites": [["V", "4e", 0, 0.1878, 0], ["Mo", "2a", 0, 0, 0.0238], ["O", "2a", 0, 0, 0.6062], ["O", "2b", 0, 0.5, 0.1215], ["O", "4e", 0, 0.0978, 0.0993], ["O", "4e", 0, 0.1869, 0.6101], ["O", "4e", 0, 0.291, 0.0839]], "relaxed_in": "r²SCAN+rVV10", "before_relaxation": {"source": "a calculated one from the Materials Project", "space_group": "Cmm2", "cell": {"a": 3.713, "b": 19.383, "c": 4.333}, "sites": [["V", "4e", 0, 0.1879, 0], ["Mo", "2a", 0, 0, 0.0079], ["O", "2a", 0, 0, 0.6112], ["O", "2b", 0, 0.5, 0.0992], ["O", "4e", 0, 0.0976, 0.0985], ["O", "4e", 0, 0.1861, 0.6268], ["O", "4e", 0, 0.2907, 0.0841]]}}, "values": {"formation_energy_eV_per_atom": -2.309, "energy_above_hull_meV_per_atom": 48, "cohesive_energy_eV_per_atom": 5.82, "band_gap_eV": 1.16, "gap_is_direct": false, "least_direct_gap_eV": 1.65, "density_g_per_cm3": 3.82, "volume_Å3_per_atom": 12.87, "magnetic_order": "none", "dimensions_of_bonding": 3, "is_polar": true, "nearest_neighbours_Å": {"V–O": 1.58, "Mo–O": 1.7}, "neighbours": {"V": "5 O at 1.58 to 2.00 Å [distorted VO₅ square pyramid; 1 more O at 2.48 Å]", "Mo": "6 O (5 at 1.70 to 1.90 and 1 at 2.37 Å) [MoO₆ octahedron, uneven bonds, angles 78 to 102°]", "O1": "2 Mo at 1.70 and 2.37 Å (180° apart)", "O2": "2 Mo at 1.86 Å (155° apart)", "O3": "1 V at 1.77 Å and 1 Mo at 1.90 Å (V–O–Mo 158°)", "O4": "1 V at 1.58 Å", "O5": "3 V (2 at 1.90 and 1 at 2.00 Å)"}, "shortest_distances_of_other_pairs_Å": {"V–V": 3.0, "V–Mo": 3.6, "Mo–Mo": 3.64}, "lowest_mixture_of_other_formulas": [{"formula": "V2O5", "space_group": "P4/n", "share_of_atoms": 0.636, "formation_energy_eV_per_atom": -2.507, "structure_is_from": "our own calculations"}, {"formula": "MoO3", "space_group": "P2_1/c", "share_of_atoms": 0.364, "formation_energy_eV_per_atom": -2.094}], "energy_above_that_mixture_meV_per_atom": 48}, "measured": ["Measured: volume 13.18 Å³/atom (diffraction)."], "notes_on_the_results": {"notes": ["Through its 5 O, V shares edges with 2 V, and corners with 2 V (V–O–V 148°) and 1 Mo. Through its 6 O, Mo shares corners with 2 V and 4 Mo (Mo–O–Mo 155 to 180°).", "The strongest bonds, judged by their lengths, form a three-dimensional network, which would be layers without the Mo–O bonds of 2.37 Å or more.", "Another structure of this formula, one from the Materials Project in space group Cm, lies 17 meV per atom below the crystal. That structure has a formation energy of −2.326 eV per atom and 12.9 Å³ per atom, and is listed with 11 atoms in its primitive cell. On its own mesh of k-points, that structure's gap is 1.3 eV in r²SCAN+rVV10.", "The V₂O₅ in the mixture lies 13 meV per atom below a measured form, which is in space group Pmmn (COD 2020756).", "The MoO₃ in the mixture lies 24 meV per atom below a measured form, which is in space group Pnma (COD 9014987).", "The relaxed crystal is itself among the listed phases, one from the Materials Project, and the Materials Project or the COD lists a sample in its space group.", "No lower state came from starting with parallel or opposed spins.", "The band gap is indirect, from a point near k = (0.47, 0.03, 0.5) to Γ. The least direct gap lies at the zone-boundary point k = (0, 1, 0.5). Here k is in the reciprocal axes of the conventional cell."]}, "run_times": {"relaxation_and_ground_state": ["r²SCAN+rVV10 single point, 4 runs (11 atoms): from 4 s (48 k-points, light settings) to 24 s (320 k-points) on 4 vCPUs, summing to 52 s.", "r²SCAN+rVV10 relaxation (11 atoms, 60 k-points, 7 steps): 10 s on 4 vCPUs (AMD EPYC 9R45).", "r²SCAN+rVV10 single point with band energies, 3 runs (11 atoms, 80 k-points): from 8 s (bands at 40 k-points) to 12 s (bands at 96 k-points) on 4 vCPUs, summing to 28 s.", "Together these used 6.0 vCPU-minutes."]}}